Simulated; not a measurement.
{"formula": "Na2CdGe2S6", "space_group": "Cc", "property": "piezoelectric response", "method": {"name": "r²SCAN, from the Berry phases and stresses of strained cells, the Born charges and the vibrations at Γ, at 0 K", "program": "dft", "known_error": "In our tests of r²SCAN on three crystals like wurtzite, d₃₃ was 2 to 20% from the measured one, and a soft crystal's coefficients, or those whose electrons' and atoms' parts largely cancel, can be much further off."}, "notes": ["The coefficients are the independent ones of one domain, in Voigt's notation, with x along a and y in the plane of a and b. e is for a held strain, and d for a free crystal. Both change sign in the inverted crystal.", "The remaining notes are on the crystal's structure and ground state.", "The gap in r²SCAN is typically 20 to 30% too narrow, by our tests."], "structure": {"cell": {"a": 7.338, "b": 12.692, "c": 11.657, "beta": 98.74}, "sites": [["Na", "4a", 0, 0.0091, 0], ["Na", "4a", 0.109, 0.3001, 0.6366], ["Cd", "4a", 0.1693, 0.2503, 0.2895], ["Ge", "4a", 0.0419, 0.6385, 0.512], ["Ge", "4a", 0.3565, 0.0234, 0.7637], ["S", "4a", 0.0962, 0.0553, 0.2746], ["S", "4a", 0.1125, 0.4327, 0.8468], ["S", "4a", 0.304, 0.3417, 0.1265], ["S", "4a", 0.3497, 0.1864, 0.8159], ["S", "4a", 0.3707, 0.2804, 0.485], ["S", "4a", 0.3908, -0.0012, 0.575]], "relaxed_in": "r²SCAN", "starting_structure": "a measured one from the Crystallography Open Database"}, "values": {"largest_longitudinal_e_C_per_m2": 0.37, "largest_longitudinal_d_pC_per_N": 16.6, "largest_shear_d_pC_per_N": 28.0, "size_of_hydrostatic_d_pC_per_N": 3.8, "largest_longitudinal_g_mV_m_per_N": 196, "largest_thickness_coupling_k2_percent": 4.0, "largest_shear_thickness_coupling_k2_percent": 7.1, "largest_clamped_film_e31f_C_per_m2": 0.29, "largest_harvesting_figure_GPa": 0.98, "e_C_per_m2": {"e11": 0.11, "e12": -0.03, "e13": 0.18, "e15": 0.05, "e24": 0.05, "e26": -0.13, "e31": 0.1, "e32": -0.04, "e33": 0.05, "e35": 0.25}, "d_pC_per_N": {"d11": 4.3, "d12": -4.2, "d13": 3.5, "d15": 5.5, "d24": 4.8, "d26": -10.0, "d31": 5.9, "d32": -5.3, "d33": 0.6, "d35": 27.1}, "elastic_constants_GPa": {"C11": 32.7, "C12": 20.1, "C13": 14.1, "C22": 47.4, "C23": 18.9, "C33": 53.1, "C44": 16.2, "C55": 9.7, "C66": 14.3, "C15": 0.2, "C25": 3.0, "C35": 1.3, "C46": 2.6}}, "ground_state": {"method": "r²SCAN", "program": "dft", "energy_above_hull_meV_per_atom": 0, "magnetic_order": "none"}, "notes_on_the_results": {"notes": ["The longitudinal e is largest in size along (x, y, z) = (0.65, 0.00, 0.76), at +0.37 C/m². Of that, −0.25 comes from the electrons with the atoms held, and +0.62 from the atoms' shifts.", "A plate's most nearly longitudinal thickness vibration has a coupling k² of up to 4.0%, with the plate's normal along (x, y, z) = (0.77, 0.00, 0.63). Along it, the static permittivity with the cell held is 8.6, and the stiffness against stretching is 38 GPa. A shear thickness vibration's k² is up to 7.1%, with the normal along (x, y, z) = (0.09, 0.00, 1.00). Its motion is along (x, y, z) = (1.00, 0.00, −0.09), with an e of 0.25 C/m² in size and a stiffness at zero field of 9.7 GPa. The static permittivity along that normal is 9.7.", "In a film that its substrate holds in the plane, the transverse coefficient e₃₁,f, which is the charge on its faces for a stretch in the plane, is up to 0.29 C/m² in size, with the film's normal along (x, y, z) = (0.50, 0.24, 0.83). With that normal, e₃₁,f is −0.29 C/m² for a stretch along (x, y, z) = (0.41, 0.78, −0.47), against −0.14 for one across that. Of the −0.29, +0.27 comes from the electrons with the atoms held, and −0.56 from the atoms' shifts. The harvesting figure e₃₁,f²/ε is up to 0.98 GPa, with the normal along (x, y, z) = (0.53, 0.24, 0.81), where the film's relative permittivity is 9.7.", "In size, the largest longitudinal d is 16.6 pC/N, along (x, y, z) = (0.68, 0.00, 0.73). The largest voltage coefficient g of a plate with electrodes on its faces, which is d over the free crystal's permittivity, both along its normal, is 196 mV m/N, along (x, y, z) = (0.74, 0.00, 0.68). The largest shear coefficient of any cut is 28.0 pC/N in size, with the field along (x, y, z) = (0.12, 0.00, 0.99), and the shear in a plane that contains the field. The hydrostatic coefficient, which is the polarisation that an equal pressure on all sides gives, is 3.8 pC/N in size."]}, "run_times": {"this_property": ["r²SCAN DFPT Γ-point phonons, permittivity and Born charges with their ground state (22 atoms, 30 k-points, further k-points of its own for the field's response): 86 s on 16 vCPUs (AMD EPYC).", "r²SCAN single point with Berry-phase polarisation, 9 runs (22 atoms, 48 k-points): 11 to 26 s each on 16 vCPUs, summing to 2.6 min.", "Together these used 65 vCPU-minutes."]}}